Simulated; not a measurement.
{"formula": "LiCrSi2O6", "space_group": "C2/c", "property": "effective masses", "method": {"name": "r²SCAN+U without spin–orbit coupling or phonons, as the bare bands' conductivity masses, averaged over each edge's carriers at 300 K", "program": "The DFT code and BoltzTraP2 26.3.1"}, "notes": ["A carrier's mass is the harmonic mean over directions.", "The distance to the next band is the least at one k-point, among the states within 0.1 eV of the edge.", "The moments are held in their order, which a real crystal may have lost at 300 K. Another order, even of nearly the same energy, can halve or double a heavy mass.", "Values are capped at 50 mₑ. A heavier mass is only rough, and the interpolation's noise can make it far too light.", "These masses can depend strongly on the U, and with the same U two codes differed by a quarter in one of our tests. Real carriers in such a crystal may hop as small polarons, which are left out.", "Coordinates of k are in the reciprocal axes of the conventional cell.", "The remaining notes are on the crystal's structure and ground state.", "In our tests on oxides, the gap in r²SCAN with a U missed measured ones by 0.5 eV on average, and was about as often too wide as too narrow.", "r²SCAN+U can choose the wrong magnetic order, or give one to a crystal that really has none."], "caution": "Some of these results are doubtful; see the notes after them.", "structure": {"cell": {"a": 9.579, "b": 8.604, "c": 5.282, "beta": 110.29}, "sites": [["Li", "4e", 0, 0.242, 0.25], ["Cr", "4e", 0, 0.5914, 0.25], ["Si", "8f", 0.2008, 0.0916, 0.7365], ["O", "8f", 0.1161, 0.4143, 0.1477], ["O", "8f", 0.1305, 0.2614, 0.6694], ["O", "8f", 0.1425, -0.0022, 0.4515]], "relaxed_in": "r²SCAN+U (U = 1 eV on Cr)", "starting_structure": "a calculated one from the Materials Project"}, "values": {"electron_mass_mₑ": 5.8, "electron_masses_by_direction_mₑ": {"at 2° from a": 3.8, "along b": 4.7, "at 2° from the normal to the ab plane": 23}, "electron_density_of_states_mass_mₑ": 9.6, "effective_density_of_conduction_states_at_300_K_per_cm3": 7.5e+20, "conduction_bottom_at": "near k = (0.03, 0, 0.41)", "distance_to_the_next_conduction_band_of_its_spin_eV": 0.0, "hole_mass_mₑ": 14, "hole_masses_by_direction_mₑ": {"along b": 9.3, "along a": 9.6, "normal to the ab plane": "over 50"}, "hole_density_of_states_mass_mₑ": 14, "effective_density_of_valence_states_at_300_K_per_cm3": 1.4e+21, "valence_top_at": "near k = (0.03, 0, 0.41)", "distance_to_the_next_valence_band_of_its_spin_eV": 0.04}, "ground_state": {"method": "r²SCAN+U", "program": "dft", "energy_above_hull_meV_per_atom": 0, "magnetic_order": "antiferromagnetic", "kind_of_order_is_decided_in_this_method": false}, "notes_on_the_results": {"notes": ["Holes, whose edge lies at a point near k = (0.03, 0, 0.41): 9.26 mₑ along b, 9.58 along a and 210 normal to the ab plane, with a harmonic mean of 13.8. Their density-of-states mass, with all bands and valleys, is 14.3 mₑ. At the edge's own wavevector, the next band of its spin lies 0.29 eV lower. Among the states within 0.1 eV of the edge, that vertical distance falls to about 0.04 eV.", "The remaining notes are on the crystal's structure and ground state.", "The magnetic order is undecided, since the lowest states are too close to rank with confidence.", "The gap depends on the order: in r²SCAN+U and on the same k-points, another state, with a net moment of 3.0 μB per formula unit, has a gap that is 0.30 eV narrower."], "on_the_method": {"known_error": "We have no test on magnets or on bands as narrow as its electrons' and holes', whose masses depend strongly on the functional and the U, and whose real carriers often hop as small polarons."}}, "run_times": {"this_property": ["r²SCAN+U single point with band energies, 6 runs (20 atoms, 196 k-points, spin-polarised): from 22 s (bands at 84 k-points) to 67 s (bands at 286 k-points) on 16 vCPUs (AMD EPYC), summing to 4.2 min.", "BoltzTraP2, band interpolation and Boltzmann transport (20 atoms, 10 bands, 381 irreducible k-points): 11 s on 4 vCPUs (AMD EPYC).", "Together these used 68 vCPU-minutes."]}}